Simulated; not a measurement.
{"formula": "Ca2LaSbO6", "space_group": "P2_1/c", "property": "lattice thermal conductivity", "of": {"temperature_K": 300}, "method": {"name": "harmonic phonons by finite displacements in r²SCAN", "program": "Our DFT code for the forces and phonopy 4.13 for the interpolation, with our own scripts for the force constants and sums", "known_error": "In our tests of r²SCAN, 11 of 136 crystals with a measured structure had an imaginary mode, and in 7 crystals whose lowest mode was at 20i to 73i cm⁻¹, VASP's lay within 9 cm⁻¹ of it."}, "notes": ["Wavevectors q are in the reciprocal axes of the conventional cell.", "The values leave out spin–orbit coupling.", "The remaining notes are on the crystal's structure and ground state.", "A real form can lie above another if it is made at high pressure or temperature. DFT can also misrank two forms, as r²SCAN puts rutile above anatase, and hcp Co above bcc.", "The gap in r²SCAN is typically 20 to 30% too narrow, by our tests."], "caution": "Some of these results are doubtful; see the notes after them.", "values": {"conductivity_W_per_m_K": null}, "structure": {"cell": {"a": 5.67, "b": 5.984, "c": 10.044, "beta": 124.73}, "sites": [["Ca", "4e", 0.2497, 0.0488, 0.737], ["La", "2a", 0, 0, 0], ["Sb", "2d", 0.5, 0, 0.5], ["O", "4e", 0.1551, 0.0756, 0.278], ["O", "4e", 0.2553, 0.6708, 0.046], ["O", "4e", 0.4191, 0.2249, 0.0838]], "relaxed_in": "r²SCAN", "starting_structure": "a calculated one from the Materials Project"}, "ground_state": {"method": "r²SCAN", "program": "our DFT code", "energy_above_hull_meV_per_atom": 64, "magnetic_order": "none"}, "notes_on_the_results": {"notes": ["No conductivity was calculated, since the Boltzmann equation needs every phonon to be real.", "There are imaginary modes at 1 of the 8 wavevectors that were calculated. The lowest calculated mode is 66i cm⁻¹ at q = (1/2, 0, 0). It has 46% of its kinetic energy on O, 40% on La and 14% on Ca. O moves furthest. So the crystal would distort at 0 K, unless zero-point motion prevents it. Heat can make such a structure stable, which harmonic phonons can't show.", "The remaining notes are on the crystal's structure and ground state.", "The crystal lies 64 meV per atom above another structure of this formula, one from the Materials Project in space group Pc."]}, "run_times": {"this_property": ["Our DFT code, r²SCAN single point, 37 runs (20 atoms, 32 k-points): 21 to 26 s each on 4 vCPUs (AMD EPYC), summing to 15 min.", "Our DFT code, r²SCAN single point, 108 runs (40 atoms, 16 k-points): 13 to 44 s each on 16 vCPUs (AMD EPYC), summing to 32 min.", "Our DFT code, r²SCAN DFPT permittivity and Born charges with their ground state (20 atoms, 36 k-points, further k-points of its own for the field's response): 11 s on 16 vCPUs (AMD EPYC).", "phonopy, phonon spectrum and thermal properties from given force constants (20 atoms): 5 s on 4 vCPUs (AMD EPYC).", "phonopy, phonon density of states from given force constants (20 atoms): 3 s on 4 vCPUs (AMD EPYC).", "Together these used 9.6 vCPU-hours."]}}